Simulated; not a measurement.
{"formula": "FeGe", "space_group": "C2/m", "property": "Bader charges", "method": {"name": "r²SCAN, with Bader's analysis of the density", "program": "our DFT code", "known_error": "In our tests on over 100 crystals, our DFT code's and VASP's mean charges of an element differed by 0.01 e in the median, and by about 0.3 e at most, in perchlorates, where our DFT code's match a calculation with all the electrons."}, "notes": ["Sites are numbered by element in the order of the structure's list, and are given only where an element's atoms differ by 0.05 e or more.", "A Bader charge is not an oxidation state: in a salt it's usually smaller, and in an alloy it also counts how the atoms share the space.", "Our own script averages the atoms' charges, and gives any maximum of the density on a bond between two like atoms of a non-metal or metalloid to those atoms.", "Electrons between the atoms, as in an electride, count as an atom's unless the density has a maximum there.", "The remaining notes are on the crystal's structure and ground state.", "A real form can lie above another if it is made at high pressure or temperature. DFT can also misrank two forms, as r²SCAN puts rutile above anatase, and hcp Co above bcc.", "r²SCAN puts the magnetic metals Cr, Fe and Co too low in energy beside many of their compounds, so one that has been made can seem unstable, most of all where that element is among its competing phases.", "r²SCAN can give a metal moments that are too large, or that the real one lacks, and can choose the wrong order."], "caution": "The crystal's structure or ground state is in some doubt; see the notes after the results.", "structure": {"cell": {"a": 11.756, "b": 4.03, "c": 4.944, "beta": 104.45}, "sites": [["Fe", "2a", 0, 0, 0], ["Fe", "2c", 0, 0, 0.5], ["Fe", "4i", 0.2031, 0, 0.3711], ["Ge", "4i", 0.1898, 0, 0.8573], ["Ge", "4i", 0.4339, 0, 0.7078]], "relaxed_in": "r²SCAN", "starting_structure": "a calculated one from the Materials Project"}, "values": {"mean_charges_e": {"Fe": 0.19, "Ge": -0.19}, "charges_of_unlike_sites_e": {"Fe1": 0.15, "Fe2": 0.17, "Fe3": 0.22}, "mean_basin_volumes_Å3": {"Fe": 11.4, "Ge": 16.9}}, "ground_state": {"method": "r²SCAN", "program": "our DFT code", "energy_above_hull_meV_per_atom": 79, "magnetic_order": "ferromagnetic"}, "notes_on_the_results": {"notes": ["The remaining notes are on the crystal's structure and ground state.", "Another structure of this formula, one from the Materials Project in space group P6/mmm, lies 20 meV per atom below the crystal."]}, "run_times": {"this_property": ["Our DFT code, r²SCAN single point with Bader charges (8 atoms, 800 k-points, spin-polarised): 43 s on 16 vCPUs (AMD EPYC)."]}}